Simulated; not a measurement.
{"formula": "MgRhF6", "space_group": "R-3", "property": "vacancy", "of": {"defect": "Rh vacancy", "ends_as": "Mg on Rh's site beside a vacancy of Mg", "charge": 0}, "method": {"name": "r²SCAN supercell, relaxed in a fixed cell", "program": "dft", "known_error": "In 25 pure metals the vacancy's energy was 0.3 eV from the measured one on average and up to 1.1 eV off, and five vacancies other than O's in compounds with a gap were 0.2 to 1.1 eV too low; no alloy or metallic compound was checked, and of magnetic compounds only two oxides, whose O vacancies were 0.3 and 0.9 eV too high."}, "notes": ["It is in a ferromagnetic supercell of 64 atoms that repeats every 10.0 Å.", "In the compound the chemical potential of Rh is at most its element's, and wherever it is lower, the vacancy costs less by as much.", "Only the neutral defect was calculated, though in a crystal with a gap a charged one may cost less.", "The remaining notes are on the crystal's structure and ground state.", "r²SCAN can choose the wrong magnetic order, or give one to a crystal that really has none."], "caution": "Some of these results are doubtful; see the notes after them.", "values": {"formation_energy_with_its_atom_put_in_its_element_eV": 8.01, "the_same_with_no_atom_moved_eV": 12.94, "element_as": "fcc Rh (space group Fm-3m)", "change_of_net_moment_muB": 1.0}, "structure": {"cell": {"a": 4.995, "c": 13.551}, "sites": [["Mg", "3a", 0, 0, 0], ["Rh", "3b", 0, 0, 0.5], ["F", "18f", 0.0089, 0.3706, 0.2491]], "relaxed_in": "r²SCAN", "starting_structure": "a calculated one from the Materials Project"}, "ground_state": {"method": "r²SCAN", "program": "dft", "energy_above_hull_meV_per_atom": 0, "magnetic_order": "ferromagnetic", "kind_of_order_is_decided_in_this_method": false}, "notes_on_the_results": {"notes": ["Relaxing moves the nearest atoms: 6 F by between 0.01 Å inwards and 0.12 Å outwards. That counts only the distance from the site, and the whole move is up to 0.70 Å. One Mg atom moves into the empty site and leaves its own, so the defect is an antisite beside a vacancy of Mg. The distances that shorten by 0.4 Å or more, to under 3.6 Å, are 1 F–Mg from 3.57 to 1.91 Å, 1 F–Mg from 5.50 to 1.91 Å, 1 F–Mg from 3.84 to 1.95 Å, 1 F–Mg from 4.41 to 1.96 Å, 1 F–Mg from 4.63 to 2.04 Å, 1 Mg–Mg from 5.00 to 3.46 Å and 9 more, which may include new bonds.", "The crystal's gap in r²SCAN is 0.33 eV, and the vacancy leaves 4.0 holes in the valence band or near it. Electrons or holes crowd the band of so small a cell, and an estimate of that, 0.05 eV, has been taken off the energy.", "Many real oxides, nitrides and halides trap a hole on one or two anions beside a cation's vacancy, and a functional without exact exchange tends to spread it. So such a vacancy's empty levels may lie much deeper in the gap, and nothing here shows that it is a shallow acceptor.", "One Rh lies 7.3 Å away, about as far as the supercell reaches, yet its bond to one F, which is 5.6 Å from the defect, goes from 1.91 to 1.81 Å. So the distortion may be that of the defect and its copies together, and a lone one's may differ. A learned potential (PET-OMat) gave DFT its first guess. It also pushed the atoms around this vacancy to look for other minima, and the lowest that it reached in that way led DFT to a higher form. Four further starting structures for DFT had a new bond between two of the vacancy's anions, or one anion moved into the empty site. One of the first kind gave the lowest form, though those anions moved apart again. Also relaxed: the same site from a starting structure with bonded anions, 0.25 eV higher (its largest move is Mg's 1.88 Å and its shortest new contact is F–Mg at 1.87 Å); the same site from a pushed guess, 0.49 eV higher (its largest move is Mg's 1.43 Å and its shortest new contact is F–Mg at 1.90 Å); the same site from its first guess, 0.82 eV higher (its largest move is Mg's 1.26 Å and its shortest new contact is F–Mg at 1.96 Å); the same site from the undistorted crystal, 4.07 eV higher.", "The remaining notes are on the crystal's structure and ground state.", "The magnetic order is undecided, since the lowest states are too close to rank with confidence.", "The gap depends on the order: in r²SCAN and on the same k-points, another state, with opposed spins and no net moment, has a gap that is 0.11 eV wider.", "Without a U, the gap in r²SCAN of a compound with moments on an open d shell can be several times too narrow.", "The ground state leaves out spin–orbit coupling, which is strong on Rh, and can change or remove the moments, and with them the order and any gap."]}, "run_times": {"this_property": ["The learned potential PET-OMat, relaxations of a supercell with a vacancy (63 atoms, 1 defect position): 72 s on 16 vCPUs (Intel Xeon).", "r²SCAN relaxation in a fixed cell, 9 runs (16 k-points, spin-polarised): from 45 s (63 atoms, 8 steps) to 9.6 min (63 atoms, 31 steps) on 16 vCPUs (AMD EPYC), summing to 41 min.", "r²SCAN single point, 12 runs (63 atoms, spin-polarised): from 15 s (16 k-points) to 3.7 min (4×4×4 k-mesh) on 16 vCPUs (AMD EPYC), summing to 13 min.", "r²SCAN single point (8 atoms, 128 k-points, spin-polarised): 6 s on 4 vCPUs (AMD EPYC).", "Together these used 15 vCPU-hours.", "Its runs, timed or not, include those on the perfect crystal, but not any shared ones behind its element's energy."]}}